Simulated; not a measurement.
{"material": "amorphous Er₀.₇Si₀.₃O₁.₆₅ on monolayer WS₂", "family": "amorphous insulators on monolayer channels", "design": {"channel": "WS2", "host": "Er", "guest": "Si", "share": 0.3, "nitrogen": 0}, "what": "one cell of amorphous Er₀.₇Si₀.₃O₁.₆₅", "formula": "Er28O66Si12", "method": "Quenched from the melt with the learned potential PET-MAD, which also gave the vibrations, and relaxed with its cell in r²SCAN (our DFT code). The gap with vibrations is from one snapshot, so its difference from the gap at rest is noisy. A gap is at Γ. It passes over one filled level for every 20 anions, and up to as many empty ones that are spread over fewer than ten atoms. The optical permittivity is from r²SCAN in VASP.", "check_against_measurements": {"summary": "This method failed its check, against 20 barriers for holes by photoemission on MoS₂ and WS₂ of one or more layers. A change of insulator was 1.31 eV off (root mean square), where 0.5 was allowed and predicting no change gives 1.28. The values were 1.0 eV off, and the worst, one each of TiO₂ and ZnO, 2.5 eV. Three changes of channel on silica were 0.95 eV off, against 0.57. Six conduction edges by internal photoemission were from 0.4 eV too low to 1.4 eV too high. These figures are from before hydrogen was tethered to the anions in the melt. The channel's gap, which the barrier for electrons subtracts, is unchecked, as are the density, the permittivity and the bonds.", "properties": {}}, "known_limit": "Where our DFT code holds a lanthanide's 4f shell in the core, it uses pslibrary's PAW files with an added f projector. That projector was set by agreement with VASP, so a repeat in VASP isn't wholly independent.", "caveats": ["The learned potential treated Er as Y. DFT has Er with its 4f shell in the core, so the edges leave out any 4f levels.", "By our own rule, a cell is partly crystallised if its cations' strongest Bragg peak is over half a perfect crystal's. Glassy ones have 0.15 to 0.4 of it, and some lie between.", "The hybrid's gaps of these glasses can miss those of real films by about 2 eV either way. Silica's is 9.9 eV against a measured 8.9 (Afanas'ev and Stesmans, 2000)."], "quench_ps": 14.4, "partly_crystallised": false, "density_g_cm3": 6.923, "optical_permittivity_zz": 3.298, "gap_ev": {"r2scan": 4.244, "hse06": 5.281, "dielectric_dependent_pbe0": 6.506, "dielectric_dependent_pbe0_with_vibrations": 6.612}, "cations": {"Er": {"anions_around": 6.536, "median_bond_angstrom": 2.286}, "Si": {"anions_around": 4.0, "median_bond_angstrom": 1.628}}, "largest_force_left_ev_angstrom": 0.047, "structure_from_learned_potential": {"lattice_angstrom": [[11.484, 0.0, 0.0], [0.0, 11.484, 0.0], [0.0, 0.0, 11.484]], "sites_fractional": [["O", 0.2878, 0.0226, 0.365], ["Er", 0.7261, 0.6564, 0.6418], ["Er", 0.8423, 0.8087, 0.3685], ["Si", 0.312, 0.4804, 0.8419], ["Er", 0.7901, 0.5661, 0.9493], ["Er", 0.6217, 0.3965, 0.7063], ["O", 0.6941, 0.7866, 0.4843], ["O", 0.2464, 0.5437, 0.7319], ["O", 0.16, 0.8657, 0.0166], ["O", 0.7409, 0.4781, 0.5896], ["O", 0.2503, 0.8101, 0.3184], ["O", 0.6869, 0.0357, 0.6716], ["Si", 0.5998, 0.7552, 0.129], ["Si", 0.1225, 0.0789, 0.7291], ["O", 0.5407, 0.9202, 0.7794], ["Si", 0.61, 0.0478, 0.7914], ["Er", 0.3559, 0.6703, 0.6174], ["Er", 0.528, 0.7136, 0.8459], ["Er", 0.775, 0.9435, 0.0462], ["Er", 0.2142, 0.7182, 0.9045], ["O", 0.178, 0.6975, 0.531], ["O", 0.0257, 0.1746, 0.2109], ["O", 0.0409, 0.5104, 0.4531], ["O", 0.542, 0.7223, 0.6434], ["O", 0.8941, 0.9078, 0.213], ["Er", 0.1987, 0.3133, 0.2619], ["Er", 0.0297, 0.7831, 0.137], ["O", 0.6933, 0.0548, 0.9049], ["O", 0.1281, 0.3161, 0.0727], ["Si", 0.9322, 0.7645, 0.7446], ["O", 0.7701, 0.2673, 0.3635], ["O", 0.3642, 0.9431, 0.1654], ["Si", 0.6955, 0.2048, 0.4739], ["O", 0.4979, 0.4375, 0.1313], ["O", 0.1394, 0.9691, 0.8227], ["Er", 0.4516, 0.1281, 0.3972], ["O", 0.4208, 0.5594, 0.8883], ["Er", 0.6929, 0.4158, 0.2509], ["Er", 0.059, 0.5016, 0.05], ["O", 0.9976, 0.6865, 0.3151], ["O", 0.1175, 0.0251, 0.6005], ["O", 0.9002, 0.9744, 0.4435], ["O", 0.9188, 0.6962, 0.6147], ["Er", 0.2125, 0.6249, 0.3457], ["Er", 0.9305, 0.3161, 0.8091], ["O", 0.3401, 0.7742, 0.7847], ["O", 0.3899, 0.7666, 0.004], ["O", 0.6481, 0.5618, 0.7977], ["O", 0.8434, 0.5082, 0.3408], ["Er", 0.3603, 0.1873, 0.9486], ["O", 0.4375, 0.0752, 0.5794], ["O", 0.183, 0.6489, 0.1302], ["O", 0.1247, 0.0999, 0.0082], ["O", 0.8034, 0.2173, 0.5686], ["O", 0.9287, 0.2253, 0.9929], ["O", 0.5052, 0.15, 0.7931], ["O", 0.2251, 0.514, 0.9517], ["Er", 0.4467, 0.429, 0.4245], ["O", 0.3002, 0.4687, 0.2731], ["Er", 0.0714, 0.5736, 0.6413], ["Er", 0.378, 0.2479, 0.6425], ["O", 0.5288, 0.2304, 0.0385], ["O", 0.9519, 0.476, 0.898], ["O", 0.3269, 0.2706, 0.4424], ["Er", 0.8773, 0.3904, 0.5062], ["O", 0.6549, 0.0762, 0.4304], ["O", 0.4445, 0.4301, 0.62], ["O", 0.6946, 0.773, 0.2315], ["O", 0.3418, 0.3435, 0.8313], ["O", 0.2486, 0.1424, 0.7528], ["O", 0.9253, 0.9003, 0.7249], ["Er", 0.8686, 0.0902, 0.2866], ["Si", 0.4744, 0.3006, 0.1499], ["Er", 0.3554, 0.9621, 0.7451], ["Si", 0.3477, 0.9114, 0.301], ["O", 0.3872, 0.618, 0.4351], ["O", 0.6471, 0.6933, 0.0125], ["O", 0.3496, 0.8649, 0.5778], ["O", 0.7613, 0.1, 0.1364], ["O", 0.9549, 0.9376, 0.9833], ["O", 0.7444, 0.3112, 0.8247], ["O", 0.0559, 0.7124, 0.793], ["O", 0.0534, 0.4653, 0.2421], ["O", 0.5634, 0.8873, 0.0746], ["Er", 0.1889, 0.8896, 0.4932], ["Er", 0.5526, 0.7016, 0.3753], ["Er", 0.563, 0.9198, 0.562], ["Si", 0.4194, 0.899, 0.0445], ["O", 0.0028, 0.1467, 0.7478], ["O", 0.532, 0.2753, 0.2775], ["O", 0.751, 0.4145, 0.0743], ["O", 0.3839, 0.9955, 0.9487], ["O", 0.9308, 0.6503, 0.0626], ["O", 0.4908, 0.6916, 0.192], ["Er", 0.8784, 0.0412, 0.6219], ["Er", 0.3694, 0.5729, 0.098], ["O", 0.5798, 0.275, 0.5176], ["O", 0.4746, 0.8954, 0.3658], ["Er", 0.7239, 0.236, 0.9995], ["Si", 0.0878, 0.9708, 0.957], ["Si", 0.977, 0.5448, 0.3303], ["Si", 0.0427, 0.2033, 0.0711], ["O", 0.3405, 0.2512, 0.1448], ["O", 0.991, 0.4019, 0.6525], ["O", 0.8166, 0.7176, 0.8124], ["O", 0.5993, 0.5238, 0.3675]]}, "structure_after_r2scan": {"lattice_angstrom": [[11.318, 0.143, -0.331], [0.143, 11.252, 0.134], [-0.331, 0.134, 11.457]], "sites_fractional": [["O", 0.2813, 0.0306, 0.3535], ["Er", 0.7256, 0.6574, 0.6452], ["Er", 0.8477, 0.8081, 0.3807], ["Si", 0.313, 0.4845, 0.8429], ["Er", 0.792, 0.5641, 0.9508], ["Er", 0.6211, 0.3994, 0.7021], ["O", 0.6933, 0.788, 0.4865], ["O", 0.2466, 0.5448, 0.7256], ["O", 0.1602, 0.8587, 0.0242], ["O", 0.7341, 0.4819, 0.5871], ["O", 0.2421, 0.8152, 0.3085], ["O", 0.6815, 0.0317, 0.6763], ["Si", 0.6075, 0.7538, 0.1306], ["Si", 0.1232, 0.0767, 0.7319], ["O", 0.5355, 0.919, 0.7789], ["Si", 0.6061, 0.0469, 0.7928], ["Er", 0.3582, 0.6642, 0.6124], ["Er", 0.5276, 0.7133, 0.845], ["Er", 0.7748, 0.9471, 0.0586], ["Er", 0.217, 0.7286, 0.8991], ["O", 0.1785, 0.6972, 0.5206], ["O", 0.029, 0.1765, 0.2148], ["O", 0.0389, 0.498, 0.4578], ["O", 0.5431, 0.7228, 0.6452], ["O", 0.8985, 0.9096, 0.2247], ["Er", 0.2069, 0.3114, 0.2624], ["Er", 0.031, 0.7848, 0.1427], ["O", 0.6916, 0.0519, 0.9105], ["O", 0.1225, 0.3204, 0.0735], ["Si", 0.9332, 0.7655, 0.7414], ["O", 0.7683, 0.2626, 0.3653], ["O", 0.3599, 0.9462, 0.1565], ["Si", 0.6905, 0.2066, 0.4738], ["O", 0.5008, 0.4319, 0.128], ["O", 0.1338, 0.9709, 0.8347], ["Er", 0.4459, 0.1287, 0.4019], ["O", 0.4268, 0.5586, 0.8889], ["Er", 0.6879, 0.4116, 0.2458], ["Er", 0.067, 0.508, 0.0503], ["O", 0.9971, 0.6829, 0.3166], ["O", 0.1521, 0.006, 0.6168], ["O", 0.9064, 0.9764, 0.4516], ["O", 0.9152, 0.7059, 0.6068], ["Er", 0.215, 0.6242, 0.3367], ["Er", 0.9281, 0.3141, 0.8103], ["O", 0.3377, 0.7737, 0.7754], ["O", 0.3923, 0.7655, 0.0006], ["O", 0.6506, 0.5606, 0.7983], ["O", 0.844, 0.4991, 0.3322], ["Er", 0.3556, 0.1849, 0.9466], ["O", 0.4291, 0.0767, 0.5812], ["O", 0.1878, 0.6478, 0.1379], ["O", 0.1293, 0.1002, 0.0179], ["O", 0.798, 0.2238, 0.5757], ["O", 0.925, 0.2169, 0.9888], ["O", 0.5047, 0.1577, 0.7891], ["O", 0.2277, 0.5258, 0.9495], ["Er", 0.4498, 0.4285, 0.4228], ["O", 0.3102, 0.4677, 0.2688], ["Er", 0.0724, 0.5773, 0.6338], ["Er", 0.3738, 0.2507, 0.6467], ["O", 0.5285, 0.2224, 0.04], ["O", 0.9489, 0.4688, 0.9065], ["O", 0.3221, 0.2745, 0.4376], ["Er", 0.8714, 0.3938, 0.51], ["O", 0.6477, 0.074, 0.4424], ["O", 0.4393, 0.4335, 0.6183], ["O", 0.7035, 0.7701, 0.2381], ["O", 0.3385, 0.3443, 0.8335], ["O", 0.2464, 0.1477, 0.7612], ["O", 0.9281, 0.9052, 0.7319], ["Er", 0.8788, 0.0934, 0.2903], ["Si", 0.4741, 0.2929, 0.1485], ["Er", 0.3484, 0.9618, 0.7306], ["Si", 0.341, 0.9166, 0.2922], ["O", 0.3917, 0.621, 0.4313], ["O", 0.6533, 0.6971, 0.013], ["O", 0.3558, 0.8603, 0.5666], ["O", 0.7634, 0.1068, 0.1416], ["O", 0.9535, 0.9415, 0.9978], ["O", 0.7438, 0.3074, 0.8219], ["O", 0.0596, 0.7053, 0.7881], ["O", 0.0638, 0.467, 0.2447], ["O", 0.5653, 0.891, 0.0791], ["Er", 0.1901, 0.8886, 0.483], ["Er", 0.555, 0.7007, 0.374], ["Er", 0.5565, 0.9137, 0.5644], ["Si", 0.4193, 0.9003, 0.0408], ["O", 0.9999, 0.1481, 0.7254], ["O", 0.5307, 0.2679, 0.2809], ["O", 0.7483, 0.4133, 0.0726], ["O", 0.3811, 0.9946, 0.9372], ["O", 0.9341, 0.654, 0.0612], ["O", 0.4992, 0.6884, 0.1898], ["Er", 0.862, 0.0403, 0.6219], ["Er", 0.372, 0.5736, 0.1], ["O", 0.5743, 0.2798, 0.5145], ["O", 0.4705, 0.896, 0.3634], ["Er", 0.7218, 0.2385, 0.9966], ["Si", 0.0864, 0.9718, 0.9672], ["Si", 0.9786, 0.5377, 0.3298], ["Si", 0.0422, 0.204, 0.0744], ["O", 0.3379, 0.2485, 0.1392], ["O", 0.9835, 0.4125, 0.6613], ["O", 0.8215, 0.7144, 0.8076], ["O", 0.5996, 0.519, 0.3623]]}, "run_times": ["r²SCAN and HSE06 on the channel in our DFT code, 2 runs (3 to 12 atoms): 22 to 28 s each on 16 vCPUs (AMD EPYC, Intel Xeon).", "melt, quench and vibrations of the glass with PET-MAD, 6 runs (106 atoms): 1,964 to 2,140 s each on 4 vCPUs (AMD EPYC).", "r²SCAN relaxation of the glass in our DFT code, 6 runs (106 atoms): 131 to 493 s each on 16 vCPUs (AMD EPYC, Intel Xeon).", "levels of the glass in our DFT code, once with HSE06 and twice with dielectric-dependent PBE0, 6 runs (106 atoms): 230 to 406 s each on 16 vCPUs (AMD EPYC, Intel Xeon).", "melt and quench of the film with PET-MAD, 16 runs (126 atoms): 1,386 to 2,159 s each on 4 vCPUs (AMD EPYC).", "relaxation of the sheet on the film with PET-MAD and D3, 16 runs (162 atoms): 389 to 537 s each on 4 vCPUs (AMD EPYC).", "r²SCAN+rVV10 relaxation of the stack in our DFT code, 16 runs (162 atoms): 60 to 355 s each on 16 vCPUs (AMD EPYC, Intel Xeon)."]}